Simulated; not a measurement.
{"formula": "Cu2SiS3", "space_group": "Cmc2_1", "property": "point defect", "of": {"defect": "N on S's site", "site": ["S", "4a", 0, 0.3448, 0.8429]}, "method": {"name": "HSE06 supercell at one k-point, with the atoms relaxed from where r²SCAN left them after a search in PBEsol, and corrected for its size, with r²SCAN's changes of energy in a larger supercell of 144 atoms", "program": "VASP 6.6.1, with our DFT code for the band gap and the permittivities, and pydefect 0.10.1 for the correction", "known_error": "Only two deep acceptors' levels were checked, which were 0.06 and 0.13 eV deeper than measured; those tests had no larger supercell and no relaxation in the hybrid."}, "notes": ["Only the nearest neighbours are listed, so longer bonds may be left out. An element's sites are numbered in the order in which the structure lists them.", "The remaining notes are on the crystal's structure and ground state.", "r²SCAN puts Cu's and Ag's filled d levels too high, so such a compound's gap is typically 0.6 to 1.1 eV too narrow, and can close."], "caution": "Some of these results are doubtful; see the notes after them.", "values": {"host_band_gap_eV": 2.46, "stable_charges": [0, -1], "transition_levels": [{"charges": "0/-1", "above_valence_band_eV": null, "below_conduction_band_eV": null}]}, "structure": {"cell": {"a": 10.912, "b": 6.351, "c": 6.043}, "sites": [["Cu", "8b", 0.1614, 0.1638, 0], ["Si", "4a", 0, 0.3309, 0.471], ["S", "4a", 0, 0.3448, 0.8429], ["S", "8b", 0.1616, 0.177, 0.375]], "relaxed_in": "r²SCAN", "starting_structure": "a calculated one from the Materials Project"}, "ground_state": {"method": "r²SCAN", "program": "our DFT code", "energy_above_hull_meV_per_atom": 8, "magnetic_order": "none"}, "notes_on_the_results": {"notes": ["Charges from +1 to −1 were calculated, in a supercell of 72 atoms whose images lie 10.9 Å apart. There, at one mean-value k-point, away from Γ, VASP relaxed 38 defect structures with PBEsol, and then, with r²SCAN, the best at each charge that the defect held. A relaxation stops, often at its first step in the second functional, once it is predicted to gain under 4 meV more in the first or 8 meV in the second, and that gain is counted. One that runs out of steps may have up to 50 meV left. The size correction (after Kumagai and Oba) uses a static permittivity of 9.0 to 10.6 by axis. Each of two sites of S had its own search through the charges. The numbers here are for the site S1, on which the defect costs least in r²SCAN, to within 0.05 eV, at a charge of −1.", "VASP then relaxed the perfect cell and four of the defect's structures in HSE06, on the same lattice. The perfect cell's atoms moved by up to 0.03 Å, which gained 0.14 eV, and the defect's structures were given the same moves beforehand. The valence-band top is the perfect cell's highest level, moved by r²SCAN's step from its k-point to the true top. The gap of 2.46 eV is HSE06's by our DFT code on r²SCAN's structure, plus the 0.07 eV by which relaxing widened it at the cell's k-point.", "A carrier is widely spread in the hybrid. In so small a cell its exchange with itself and the size correction then make its level too deep, so that isn't settled. In our tests such acceptors came out 0.15 to 0.35 eV deeper than measured.", "With r²SCAN, VASP also relaxed the states that are stable or nearly so in a larger supercell, of 144 atoms whose images lie 14.0 Å apart, and corrected them likewise. That changed their energies by −0.02 eV at −1. HSE06 wasn't run in that cell, and its energies at those charges are given the same changes.", "As the Fermi level rises through the gap, the defect's charge goes from 0 to −1. (0/−1) isn't settled, and came out 0.13 eV above the valence-band top and 2.33 eV below the conduction-band bottom. No positive state was found to be stable in the gap.", "Counting from the valence-band top, the study from r²SCAN's energies, in HSE06's gap of 2.39 eV on r²SCAN's structure, has (0/−1) shallow, about 0.12 eV from the valence-band top by a hydrogen-like model.", "At a charge of −1, it has 2 Si at 1.73 Å and 2 Cu at 2.12 to 2.14 Å, where S had 2 Si at 2.18 to 2.24 Å and 2 Cu at 2.32 Å, and lies 0.3 Å off the site. At a charge of 0, with one unpaired electron, it has 2 Si at 1.73 Å and 2 Cu at 2.13 Å, where S had 2 Si at 2.18 to 2.24 Å and 2 Cu at 2.32 Å, and lies 0.3 Å off the site.", "The defect's own relaxation in HSE06 gained 0.14 eV at +1, 0.01 eV at 0 and 0.02 eV at −1. At a charge of 0 a carrier has a wide orbital, which in so small a cell gains up to 0.10 eV too much by exchange with itself, so it may be bound that much less.", "The levels on the other site are only for information, and are from r²SCAN's energies in the first supercell, counted from HSE06's valence-band top. On S2 it costs 1.12 eV more in mid-gap, and has (0/−1) at 0.94 eV.", "HSE06 often makes so wide a gap too narrow, by a few tenths of an eV or, in the widest, by over 2 eV, so levels may lie further from one edge or both than is given, and one just inside the true gap may be missed.", "Another form of this crystal is 2 meV per atom lower, so this one may be unstable to a distortion that this supercell can't hold."]}, "run_times": {"this_property": ["Our DFT code, r²SCAN single point (12 atoms, 48 k-points): 7 s on 4 vCPUs (AMD EPYC).", "Our DFT code, HSE06 single point with band energies (12 atoms, 60 k-points, bands at 7 k-points): 1.8 min on 16 vCPUs (AMD EPYC).", "Our DFT code, r²SCAN single point with band energies (12 atoms, 90 k-points, bands at 4 k-points): 15 s on 4 vCPUs (AMD EPYC).", "Our DFT code, r²SCAN DFPT Γ-point phonons, permittivity and Born charges with their ground state (12 atoms, 72 k-points, further k-points of its own for the field's response): 42 s on 16 vCPUs (AMD EPYC).", "pydefect, finite-size charge corrections, 44 runs: 2 to 3 s each on 4 vCPUs, summing to 1.7 min.", "Its runs, timed or not, include those on the perfect crystal, and the semilocal search for the defect's structures."]}}